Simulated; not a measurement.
{"formula": "Na2TlMnF8", "space_group": "C2/m", "property": "band gap", "method": {"name": "HSE06, without phonons or spin–orbit coupling, but for the values that name the coupling", "program": "dft", "known_error": "In our tests on 44 magnetic insulators of 3d metals, HSE06 missed the measured gap, mostly an edge of absorption, by 0.7 eV on average, and was usually too wide."}, "notes": ["Excitations within a partly filled d shell can absorb light far below this gap.", "That is with the moments along c, and is only an estimate, since a magnet's band edges may be other states in the two methods.", "Coordinates of k are in the reciprocal axes of the conventional cell.", "The remaining notes are on the crystal's structure and ground state.", "r²SCAN+U can choose the wrong magnetic order, or give one to a crystal that really has none."], "caution": "The crystal's structure or ground state is in some doubt; see the notes after the results.", "structure": {"cell": {"a": 7.158, "b": 6.891, "c": 6.762, "beta": 91.44}, "sites": [["Na", "4i", 0.498, 0, 0.7373], ["Tl", "2a", 0, 0, 0], ["Mn", "2c", 0, 0, 0.5], ["F", "4g", 0, 0.3003, 0], ["F", "4h", 0, 0.2638, 0.5], ["F", "4i", 0.1796, 0, 0.7226], ["F", "4i", 0.1873, 0, 0.2652]], "relaxed_in": "r²SCAN+U (U = 1.7 eV on Mn)", "starting_structure": "a calculated one from the Alexandria database"}, "values": {"band_gap_eV": 3.7, "gap_type": "direct", "valence_top_at": "Γ", "conduction_bottom_at": "Γ", "least_direct_gap_eV": 3.7, "band_gap_with_spin_orbit_eV": 3.7, "sizes_of_the_largest_moments_within_atomic_spheres_μB": {"Mn": 3.26}}, "ground_state": {"method": "r²SCAN+U", "program": "dft", "energy_above_hull_meV_per_atom": 29, "band_gap_eV": 2.1, "band_gap_with_spin_orbit_eV": 2.1, "magnetic_order": "ferromagnetic", "kind_of_order_is_decided_in_this_method": false}, "notes_on_the_results": {"notes": ["Both edges belong to the majority spin.", "The valence bands are as high at a point near k = (0, 0.4, 0), to within 0.01 eV.", "Spin–orbit coupling doesn't change the gap in r²SCAN+U on this structure, and so is taken not to change HSE06's.", "The remaining notes are on the crystal's structure and ground state.", "The magnetic order is undecided, since the lowest states are too close to rank with confidence.", "The gap depends on the order: in r²SCAN+U and on the same k-points, another state, with opposed spins and no net moment, has a gap that is 0.12 eV wider."]}, "run_times": {"this_property": ["HSE06 single point with band energies (12 atoms, 45 k-points, bands at 6 k-points, spin-polarised): 19 s on 16 vCPUs (AMD EPYC)."]}}